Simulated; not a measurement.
{"formula": "K2ReCl4F2", "space_group": "I4/mmm", "property": "refractive index and optical absorption", "method": {"name": "r²SCAN+rVV10 by independent particles, moved to HSE06's gap, without excitons, local fields, phonons or spin–orbit coupling", "program": "dft", "known_error": "We have no test on magnets, and in our tests on 54 other crystals with direct gaps over 1.2 eV, it missed the refractive index measured below the gap by 3% on average."}, "notes": ["In a magnet one shift for all transitions is crude, and those within an ion's own shell, which colour many such crystals, are missing. If p, d or f levels of Re form a band edge, spin–orbit coupling mixes them, which can brighten a weak or forbidden transition, though not one that parity forbids, and can shrink the spread between polarisations.", "Spin–orbit coupling, which is left out, may change the gap and this spectrum.", "The onsets share the error of HSE06's gap. In our one test on a magnet of a 4d or 5d metal HSE06's gap was about 2 eV wider than the measured one, and in 44 magnetic insulators of 3d metals it missed by 0.7 eV on average.", "The remaining notes are on the crystal's structure and ground state.", "Without a U, the gap in r²SCAN+rVV10 of a compound with moments on an open d shell can be several times too narrow.", "The magnetic orders were compared without spin–orbit coupling, which is strong on Re, and can change which is lowest.", "r²SCAN+rVV10 can choose the wrong magnetic order, or give one to a crystal that really has none."], "caution": "Some of these results are doubtful; see the notes after them.", "values": {"refractive_index_at_long_wavelengths": 1.74, "electronic_permittivity": 3.04, "refractive_index_at_589_nm": 1.78, "refractive_index_at_589_nm_by_polarisation": {"across c": 1.83, "along c": 1.66}, "birefringence_at_long_wavelengths": 0.147, "birefringence_at_589_nm": 0.172, "abbe_number": 25, "onset_of_direct_absorption_at_1_per_μm_eV": 3.5, "onset_above_band_gap_eV": 0.69, "onset_of_direct_absorption_at_10_per_μm_eV": 3.53, "direct_absorption_at_589_nm_per_μm": 0, "efficiency_of_an_ideal_solar_cell_0.5_μm_thick_by_direct_absorption_percent": 1.0}, "structure": {"cell": {"a": 6.816, "c": 8.786}, "sites": [["K", "4d", 0, 0.5, 0.25], ["Re", "2a", 0, 0, 0], ["Cl", "8h", 0.2452, 0.2452, 0], ["F", "4e", 0, 0, 0.2217]], "relaxed_in": "r²SCAN+rVV10", "starting_structure": "a calculated one, made by putting other elements into a structure from the Materials Project or the Crystallography Open Database and relaxing it with the learned potential PET-OMat"}, "ground_state": {"method": "r²SCAN+rVV10", "program": "dft", "energy_above_hull_meV_per_atom": 36, "magnetic_order": "antiferromagnetic"}, "notes_on_the_results": {"notes": ["Every transition is moved up by 1.24 eV, which makes the least direct gap 2.86 eV, as in HSE06. The band gap in HSE06 is 2.81 eV, and without phonons nothing is absorbed between the two.", "The transition across r²SCAN+rVV10's least direct gap is forbidden or nearly so: its Kane energy 2|p|²/m is under 0.01 eV. No transition at that point up to 3.0 eV higher has a mean Kane energy of 1 eV.", "Direct absorption that is under 1 per μm, but can still matter in a thick piece, begins at the least direct gap of 2.86 eV.", "Some polarisation reaches 1 per μm at 3.50 eV, and each has done so by 3.71 eV. But they don't all reach it at once until 5.76 eV. By axis, it is first reached at 3.50 eV across c and 3.70 eV along c.", "Up to 10 eV, the mean ε₂, smoothed by 0.1 eV, has 6 peaks, of which the lowest in energy and the most prominent are 1.0 at 3.6 eV, 1.7 at 5.2 eV, 3.4 at 7.6 eV and 2.3 at 9.0 eV.", "Sunlight (AM1.5G) offers 3.0 mA/cm² above the band gap of 2.81 eV, of which a film 500 nm thick on a mirror, with no reflection at its front, absorbs 0.4. With only the radiative loss of a perfect absorber with that gap, a film's efficiency would be 1.0%.", "The order of its spins splits polarisations that the given structure makes alike, so the spread of the onsets is unsure, and the birefringence may owe something to that order."]}, "run_times": {"this_property": ["HSE06 single point with band energies (18 atoms, 32 k-points, bands at 2 k-points, spin-polarised): 35 s on 16 vCPUs (Intel Xeon).", "r²SCAN+rVV10 single point with independent-particle optics (18 atoms, 96 k-points, 24-point k-mesh for the optics, 161 bands, k·p interpolation between the k-points, spin-polarised): 69 s on 16 vCPUs (Intel Xeon).", "r²SCAN+rVV10 single point with independent-particle optics (18 atoms, 96 k-points, 1 k-point for the optics, 41 empty bands, spin-polarised): 44 s on 16 vCPUs (Intel Xeon).", "Together these used 39 vCPU-minutes."]}}